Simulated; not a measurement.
{"formula": "CdVO3", "space_group": "Pnma", "property": "effective masses", "method": {"name": "r²SCAN+U without spin–orbit coupling or phonons, as the bare bands' conductivity masses, averaged over each edge's carriers at 300 K", "program": "The DFT code and BoltzTraP2 26.3.1"}, "notes": ["A carrier's mass is the harmonic mean over directions.", "The distance to the next band is the least at one k-point, among the states within 0.1 eV of the edge.", "The moments are held in their order, which a real crystal may have lost at 300 K. Another order, even of nearly the same energy, can halve or double a heavy mass.", "These masses can depend strongly on the U, and with the same U two codes differed by a quarter in one of our tests. Real carriers in such a crystal may hop as small polarons, which are left out.", "Coordinates of k are in the reciprocal axes of the conventional cell.", "The remaining notes are on the crystal's structure and ground state.", "r²SCAN+U can choose the wrong magnetic order, or give one to a crystal that really has none.", "A U can give moments to a compound with one d electron that really has none, as it does the metal SrVO₃, and VO₂, whose ions really pair."], "caution": "Some of these results are doubtful; see the notes after them.", "values": {"electron_mass_mₑ": 1.2, "electron_masses_by_direction_mₑ": {"along a": 0.66, "along c": 1.2, "along b": 9.4}, "electron_density_of_states_mass_mₑ": 1.6, "effective_density_of_conduction_states_at_300_K_per_cm3": 5.1e+19, "conduction_bottom_at": "Γ", "distance_to_the_next_conduction_band_of_its_spin_eV": 0.7, "hole_mass_mₑ": 3.5, "hole_masses_by_direction_mₑ": {"along c": 3.4, "along b": 3.4, "along a": 3.7}, "hole_density_of_states_mass_mₑ": 5.1, "effective_density_of_valence_states_at_300_K_per_cm3": 2.9e+20, "valence_top_at": "near k = (0.48, 0.17, 0)", "distance_to_the_next_valence_band_of_its_spin_eV": 0.0}, "structure": {"cell": {"a": 5.294, "b": 7.655, "c": 5.264}, "sites": [["Cd", "4c", 0.0368, 0.25, 0.4946], ["V", "4a", 0, 0, 0], ["O", "4c", 0.4694, 0.25, 0.589], ["O", "8d", 0.2151, 0.546, 0.6934]], "relaxed_in": "r²SCAN+U (U = 1 eV on V)", "starting_structure": "a calculated one from the Materials Project"}, "ground_state": {"method": "r²SCAN+U", "program": "dft", "energy_above_hull_meV_per_atom": 45, "magnetic_order": "antiferromagnetic"}, "notes_on_the_results": {"notes": ["The gap of these bands, 0.52 eV, is well under HSE06's, 1.88, but HSE06 can overstate the gaps of such compounds, so either may be the nearer.", "The real crystal may be a metal, without these band edges.", "The remaining notes are on the crystal's structure and ground state.", "The crystal lies 45 meV per atom above another structure of this formula, a measured one (COD 1521695) in space group Pnma too but with its atoms arranged differently."], "on_the_method": {"known_error": "We have no test on magnets or on bands as narrow as its holes', whose masses depend strongly on the functional and the U, and whose real carriers often hop as small polarons."}}, "run_times": {"this_property": ["r²SCAN+U single point with band energies, 7 runs (20 atoms, 200 k-points, spin-polarised): from 19 s (bands at 1 k-point) to 55 s (bands at 320 k-points) on 16 vCPUs (AMD EPYC), summing to 4.2 min.", "BoltzTraP2, band interpolation and Boltzmann transport (20 atoms, 6 bands, 615 irreducible k-points): 23 s on 4 vCPUs (AMD EPYC).", "Together these used 69 vCPU-minutes."]}}